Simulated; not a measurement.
{"formula": "Cu3Al", "space_group": "Pmmn", "property": "pair of antisites", "of": {"defect": "Al and Cu on each other's sites", "charge": 0}, "method": {"name": "r²SCAN supercell, relaxed in a fixed cell", "program": "dft", "known_error": "It wasn't checked against measurement; in seven tests a larger cell changed it by up to 0.34 eV, and may change it by more where the two atoms aren't neighbours or leave their sites."}, "notes": ["Two nearby atoms of unlike elements, from among Al and Cu, were exchanged in a supercell of 64 atoms that repeats every 9.8 Å, and all atoms were relaxed in the fixed cell.", "An element's sites are numbered in the order in which the structure lists them."], "values": {"energy_to_exchange_two_nearby_atoms_eV": 0.52}, "structure": {"origin_choice": 2, "cell": {"a": 4.189, "b": 5.119, "c": 4.492}, "sites": [["Cu", "2a", 0.25, 0.25, 0.1661], ["Cu", "4e", 0.25, 0.0009, 0.6627], ["Al", "2b", 0.25, 0.75, 0.1632]], "relaxed_in": "r²SCAN", "starting_structure": "a calculated one from the Materials Project"}, "ground_state": {"method": "r²SCAN", "program": "dft", "energy_above_hull_meV_per_atom": 0, "magnetic_order": "none"}, "notes_on_the_results": {"notes": ["The cheapest pair is Al–Cu2 (2.59 Å), whose exchange takes 0.52 eV.", "The mean distance to the atoms that were nearest to each site goes from 2.57 to 2.56 Å with Cu on Al's site (11 Cu and 1 Al) and from 2.57 to 2.59 Å with Al on Cu2's site (9 Cu and 3 Al, which end at 2.51 to 2.75 Å).", "A learned potential (PET-OMat) gave DFT its first guesses, and found no other low minimum by pushing the atoms around this pair, leaving aside any in which it goes back. Also relaxed: Al–Cu2 (2.57 Å), 0.01 eV higher; Al–Cu1 (2.56 Å), 0.06 eV higher."]}, "run_times": {"this_property": ["The learned potential PET-OMat, relaxations of a supercell with an antisite pair (64 atoms, 3 defect positions): 19 s on 16 vCPUs (AMD EPYC).", "r²SCAN relaxation in a fixed cell, 3 runs (64 atoms, 3×3×3 k-mesh, 4 steps): 5 s each on one H100 GPU, summing to 15 s.", "r²SCAN relaxation in a fixed cell (64 atoms, 3×3×3 k-mesh, 4 steps): 68 s on 16 vCPUs (AMD EPYC).", "r²SCAN single point, 3 runs (64 atoms): from 6 s (3×3×3 k-mesh, spin-polarised) to 9 s (6×6×6 k-mesh) on one H100 GPU, summing to 20 s.", "r²SCAN single point, 6 runs (64 atoms): from 89 s (3×3×3 k-mesh, spin-polarised) to 8.5 min (6×6×6 k-mesh) on 16 vCPUs, summing to 25 min.", "r²SCAN single point, 2 runs (8 atoms): 7 s (216 k-points) and 33 s (1,728 k-points) on 4 vCPUs (Intel Xeon).", "Together these used 7.1 vCPU-hours and 35 s of an H100.", "Its runs, timed or not, include those on the perfect crystal."]}}